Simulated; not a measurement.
{"material": "amorphous La₄₄Ta₃₁Al₂₅ oxide", "nominal_atomic_percent": {"Al": 8.9, "La": 15.66, "O": 64.41, "Ta": 11.03}, "how_its_cells_were_made": "The learned potential PET-MAD-S 1.6 cooled 6 melts of about 101 atoms (starting temperature 4100 to 4500 K) at 90 to 99 K/ps, with its pressure corrected to DFT's, to 45% of their starting temperature, and then to 300 K in a few ps. VASP, in r²SCAN+rVV10 without spin, then relaxed each glass's atoms and volume at 0 K. Springs kept the hot anions from pairing. So fast a quench leaves more disorder than a real glass has, and the composition may really crystallise or unmix.", "cell": "Number 1 of 6. One cell's values scatter about the glass's.", "atoms_in_the_cell": {"Al": 9, "La": 16, "O": 65, "Ta": 11}, "structure": {"method": "A learned potential's quench, last relaxed in r²SCAN+rVV10 by our DFT code.", "cubic_cell_side_angstrom": 11.329, "positions_angstrom": {"Al": [[8.12, 7.34, 2.65], [4.25, 7.49, 10.64], [8.21, 5.43, 5.4], [0.63, 0.48, 1.27], [11.25, 1.75, 9.54], [6.83, 5.89, 11.1], [2.24, 11.25, 8.52], [0.92, 10.13, 3.6], [9.23, 0.63, 0.03]], "La": [[7.95, 3.69, 8.73], [4.99, 7.8, 2.45], [7.75, 9.3, 11.24], [3.84, 10.61, 0.13], [3.99, 10.12, 5.73], [4.8, 2.03, 6.89], [5.98, 0.27, 2.82], [4.66, 4.24, 1.46], [9.16, 10.4, 3.57], [8.22, 3.79, 2.19], [0.18, 4.83, 8.23], [11.0, 7.52, 5.35], [4.85, 5.99, 7.4], [0.51, 0.65, 6.13], [0.58, 4.04, 0.98], [7.7, 11.0, 7.75]], "O": [[6.49, 6.1, 9.22], [0.59, 6.55, 1.3], [8.81, 10.87, 1.3], [8.42, 2.16, 0.24], [8.6, 11.18, 9.94], [7.37, 2.06, 6.77], [9.38, 5.63, 8.34], [0.69, 7.29, 7.68], [9.39, 7.76, 1.48], [2.69, 9.71, 9.38], [3.39, 7.82, 6.66], [5.47, 11.13, 7.13], [2.85, 0.88, 7.1], [1.18, 8.55, 2.96], [6.17, 0.18, 0.34], [8.05, 1.27, 3.8], [5.37, 8.36, 4.75], [6.88, 4.11, 11.03], [2.16, 11.19, 4.22], [11.22, 8.37, 11.0], [4.44, 1.08, 4.59], [11.21, 9.82, 4.98], [8.72, 7.13, 6.35], [4.03, 4.33, 5.91], [5.39, 8.81, 10.87], [6.27, 2.52, 1.83], [10.01, 5.38, 4.81], [0.54, 0.5, 8.51], [7.19, 6.1, 1.6], [1.52, 10.34, 0.87], [7.11, 8.84, 2.47], [10.41, 3.17, 2.97], [11.19, 11.2, 2.71], [2.78, 4.21, 0.11], [5.07, 6.21, 0.18], [10.96, 1.12, 11.24], [9.43, 0.43, 6.05], [7.5, 9.99, 5.39], [2.96, 1.0, 9.83], [9.76, 5.01, 0.94], [7.19, 5.15, 6.89], [1.5, 2.57, 4.72], [6.49, 1.86, 9.27], [3.58, 3.38, 3.37], [3.67, 6.08, 3.61], [10.41, 2.85, 5.84], [8.4, 6.81, 10.52], [1.52, 1.84, 1.91], [3.86, 3.74, 8.58], [10.06, 2.79, 8.82], [4.64, 2.55, 11.12], [6.45, 7.77, 7.07], [3.41, 7.07, 9.16], [8.02, 3.8, 4.67], [4.43, 9.9, 2.4], [0.05, 5.62, 10.28], [1.15, 3.02, 9.77], [1.24, 5.18, 5.67], [3.01, 8.0, 0.52], [9.03, 8.13, 4.1], [8.27, 8.74, 8.73], [7.29, 6.44, 4.18], [3.91, 1.06, 1.97], [1.24, 4.7, 3.18], [1.85, 9.91, 7.07]], "Ta": [[7.98, 6.97, 8.25], [2.24, 8.27, 8.05], [3.1, 2.93, 10.04], [7.17, 8.17, 5.3], [10.19, 6.66, 0.07], [6.52, 1.97, 11.16], [1.22, 8.31, 1.03], [2.82, 4.75, 4.53], [8.62, 2.08, 5.39], [11.28, 3.94, 4.41], [2.88, 1.55, 3.41]]}}, "density": {"method": "The volume that VASP's r²SCAN+rVV10 gave after the learned potential's quench.", "known_error": "It was 4% from the measured density (root mean square) in 45 oxide glasses and dense films.", "g_per_cm3": 6.28}, "thermal_conductivity": {"method": "Calculated by the harmonic theory of Allen and Feldman, in r²SCAN+rVV10 without spin, by our plane-wave PAW DFT code. That relaxed the cell's atoms again at its volume, to 0.003 eV/Å, and found its force constants by perturbation theory, at 500 eV and Γ. They were interpolated to 4×4×4 wavevectors, with the long-ranged forces of the Born charges. A mode's diffusivity sums its couplings to the others by the heat flux, and we gave that sum's delta function a Gaussian's standard deviation of 1 meV, which is four spacings of the lower half of the modes. The modes have Bose–Einstein statistics, and the structure is frozen at every temperature. Anharmonicity, the long free paths of sound waves, any electrons' heat and a film's interfaces are left out.", "known_error": "It usually reads low, and it failed its check on films. For about 55 bulk oxide glasses at room temperature, it gave a median 0.8 of the measured value, and 0.65 to 1.1 for eight in ten. About a quarter of those were measured as diffusivities, which we multiplied by our own heat capacities. For 19 oxide and nitride films the median was 0.8 too, but that range was 0.5 to 1.6, and it predicted the changes between one laboratory's films no better than assuming none. In–Zn and In–Ga–Zn oxides read 0.45 to 0.75, and no oxide of Hf or Zr could be checked. Other temperatures are nearly unchecked, and the cold values can be much lower still, as Si₃N₄'s was at 100 K.", "at_300_k_w_per_m_k": 0.665, "along_x_y_and_z_at_300_k_w_per_m_k": [0.693, 0.654, 0.648], "by_temperature_w_per_m_k": {"100 K": 0.345, "150 K": 0.466, "200 K": 0.554, "250 K": 0.618, "300 K": 0.665, "400 K": 0.724, "500 K": 0.757, "600 K": 0.777}}, "dielectric_response": {"method": "Perturbation theory in r²SCAN+rVV10 by our DFT code, on a shifted 2×2×2 mesh, with the ions' part from the harmonic modes at Γ. One soft mode can dominate that part in a cell.", "known_error": "These weren't themselves checked against measurements. In 356 oxide cells both constants were a median 2% above those of a method in VASP, whose static constant erred by about 25% against measured oxides. That one was 1.6 to 1.8 times too high for five of nine films with much La or Zr, and only 0.4 to 0.6 of the four highest measured constants, those of Nb₂O₅, SrTa₂O₆, LaLuO₃ and a bismuth borate.", "electronic_dielectric_constant": 3.86, "static_dielectric_constant": 16.7, "mean_born_charges_e": {"Al": 2.87, "La": 4.19, "O": -2.33, "Ta": 5.31}}, "run_times": ["r²SCAN+rVV10 relaxation, perturbation theory with a field and Allen–Feldman sums in our DFT code (101 atoms): 727 s on 16 vCPUs (AMD EPYC)."]}